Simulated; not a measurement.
{"material": "ZrNi₂Ga on 3C-SiC(110)", "family": "contacts to silicon carbide", "design": {"semiconductor": "3C-SiC", "face": "(110)", "contact": "ZrNi2Ga"}, "name": "ZrNi₂Ga on 3C-SiC(110)", "semiconductor": "3C-SiC", "semiconductor_face": "(110)", "contact": "ZrNi2Ga", "contact_structure": "relaxed from COD 1522464", "contact_space_group": "Fm-3m", "spin": "none, so any magnetic order is left out", "terminating_element": null, "segregated_element": null, "method": "Periodic cells of alternating semiconductor and contact, each with two interfaces and its own orientation of the contact, which takes the strain. The learned potential PET-MAD chose each cell's endings and arrangement. Our DFT code then relaxed all but the semiconductor's middle in r²SCAN (PAW, 480 eV). A barrier joins r²SCAN's Fermi level to the bulk's HSE06 band edges through the electrostatic potential in that middle, with spin–orbit coupling in the valence edge. It and the interface energy are means of the cell's two interfaces. The interface energy is against the bulk semiconductor and the strained contact, whose strain energy is the learned potential's, at the chemical potentials given, which are in the middle of any range that is left free, and against the pure element for any added atoms. That with no reservoir has each cell at the potentials that favour it least, of those that the two crystals allow. A relaxation has settled once its forces are under 0.12 eV/Å and the next step promises under 0.03 eV, or once they are under 0.35 eV/Å and two steps have gained under 0.03 eV.", "check_against_measurements": {"summary": "This method failed its comparison with measurements on such contacts. Against 8 published barriers of cleanly laid or reacted contacts on bare 6H-SiC, it was 0.39 eV off (root mean square), and 0.18 eV too high on average. Seven more, on oxygen-covered 3C-SiC, were 0.71 eV too low. Over all 15, the difference between two contacts was 0.51 eV off, which is worse than the 0.41 eV of predicting none, and had the right sign in only 12 of 23 pairs that differ by 0.2 eV or more. Most compounds, and interface energies, are unchecked. The calculated gaps are 0.11 to 0.14 eV under the measured ones in Hara's thesis (Kyoto University). So these values are this method's, and aren't known to be a real contact's.", "properties": {}}, "notes": ["every interface is clean and at 0 K; the search lets the outer 3 to 4 Å of each crystal mix, which for a reactive metal can take up most or all of the contact, as that may be only 11 Å thick", "the search is short and can miss the lowest arrangement, and the barriers have no image lowering or band bending", "the k-mesh is shifted to leave out the zone's centre, so states at a band's very edge aren't sampled; a negative barrier means that the Fermi level lies in the band, and its size is rough", "VASP supplied the band edges' small steps from the k-mesh to the true extrema, and the spin–orbit shift"], "electron_barrier_eV": 0.47, "hole_barrier_eV": 1.75, "hse06_band_gap_eV": 2.22, "interface_energy_J_per_m2": 1.72, "interface_energy_with_no_reservoir_J_per_m2": 1.93, "values_are": "means over the cells", "cells_without_a_result": 0, "barrier_standard_error_eV": 0.19, "barrier_standard_error_is": "from the 0.27 eV by which such a contact's cells usually scatter", "chemical_potentials_against_the_elements_eV": {"Si": -0.36, "C": -0.36, "Zr": -0.72, "Ni": -0.36, "Ga": -0.72}, "cells": [{"contact_face": "(100)", "contact_strains_percent": [1.6, -4.2], "area_angstrom2": 53.6, "formula": "C60Ga15Ni32Si64Zr15", "electron_barrier_eV": 0.63, "hole_barrier_eV": 1.59, "interface_energy_J_per_m2": 1.63, "rough_electron_barriers_at_the_semiconductors_upper_and_lower_faces_from_the_field_in_its_middle_eV": [0.68, 0.57], "k_mesh": [6, 4, 1], "largest_force_eV_per_angstrom": 0.066, "relaxation_settled": true, "thickest_mixed_layer_angstrom": 0.1, "contact_atoms": 62, "contact_atoms_over_3.6_angstrom_from_the_semiconductors": 43, "structure_from_the_learned_potential": {"lattice_angstrom": [[-6.157, 0.0, 0.0], [-3.079, -8.707, 0.0], [-3.185, -1.977, 40.487]], "species": ["Ni", "Ni", "Ni", "Ni", "Ni", "Ni", "Zr", "Ga", "Ga", "Ga", "Zr", "Zr", "Ni", "Ni", "Ni", "Ni", "Ni", "Ni", "Si", "Ni", "Si", "Si", "Si", "Si", "C", "Si", "C", "Si", "C", "Si", "C", "Si", "C", "C", "Si", "C", "Si", "Si", "C", "C", "C", "Si", "C", "Si", "Si", "Si", "C", "Si", "C", "Si", "C", "Si", "C", "Si", "C", "Si", "C", "Si", "C", "Si", "C", "Si", "C", "Si", "C", "Si", "C", "Si", "C", "Si", "C", "Si", "C", "Si", "C", "Si", "C", "Si", "C", "Si", "C", "Si", "C", "Si", "C", "Si", "C", "Si", "C", "Si", "C", "Si", "C", "Si", "C", "Si", "C", "Si", "C", "Si", "C", "Si", "C", "Si", "C", "Si", "C", "Si", "C", "Si", "C", "Si", "C", "Si", "Si", "C", "C", "C", "Si", "Si", "C", "C", "Si", "C", "Si", "Si", "C", "C", "C", "Si", "Si", "Si", "C", "C", "Si", "Si", "C", "C", "Si", "C", "Si", "Si", "C", "Ni", "Zr", "Ga", "Zr", "Zr", "Ga", "Ga", "Ni", "Ni", "Ni", "Ni", "Ni", "Ni", "Zr", "Zr", "Ga", "Ga", "Zr", "Ga", "Ni", "Ni", "Ni", "Ni", "Ni", "Ni", "Ga", "Ga", "Ga", "Zr", "Zr", "Zr", "Ni", "Ni", "Ni", "Ni", "Ni", "Ni", "Ga", "Ga", "Ga", "Zr", "Zr", "Zr"], "cartesian_positions_angstrom": [[-2.918, -4.853, -16.133], [-2.913, -1.548, -16.074], [-6.479, -4.588, -15.852], [-6.238, -7.516, -15.913], [-6.492, -1.909, -15.628], [-2.912, -7.617, -15.817], [-4.601, -5.965, -14.506], [-5.192, -3.32, -14.102], [-1.554, -0.22, -14.397], [-7.724, -6.104, -14.38], [-4.558, -0.517, -14.342], [-2.116, -3.2, -14.272], [-6.126, -7.465, -13.063], [-3.162, -7.508, -13.048], [-6.354, -1.669, -12.736], [-2.557, -1.092, -12.26], [-6.353, -4.968, -12.249], [-2.988, -5.0, -12.184], [-4.37, -2.397, -11.723], [-4.681, -0.168, -11.659], [-1.62, -3.05, -11.64], [-7.715, -6.582, -11.598], [-4.661, -6.444, -11.6], [-6.128, -8.71, -10.057], [-4.628, -7.571, -10.036], [-3.116, -8.68, -10.042], [-4.592, -3.27, -10.012], [-6.129, -4.368, -10.013], [-7.694, -7.588, -9.987], [-3.095, -4.402, -9.966], [-1.539, -3.354, -9.835], [-4.616, -2.155, -8.505], [-6.169, -1.076, -8.506], [-3.074, -1.075, -8.497], [-7.69, -6.536, -8.454], [-6.144, -5.465, -8.471], [-4.622, -6.548, -8.451], [-1.543, -2.166, -8.447], [-3.086, -5.485, -8.443], [-4.619, -3.252, -6.953], [-7.694, -7.624, -6.925], [-6.159, -8.712, -6.932], [-4.62, -7.634, -6.923], [-3.077, -8.708, -6.936], [-6.157, -4.347, -6.935], [-3.08, -4.349, -6.925], [-1.54, -3.259, -6.914], [-7.696, -6.529, -5.385], [-6.156, -1.089, -5.395], [-4.619, -6.532, -5.386], [-3.08, -1.091, -5.392], [-4.618, -2.178, -5.393], [-6.156, -5.44, -5.394], [-1.539, -2.177, -5.381], [-3.081, -5.442, -5.389], [-6.157, -4.354, -3.848], [-7.696, -7.619, -3.848], [-3.079, -4.354, -3.848], [-4.618, -7.619, -3.848], [-3.079, 0.0, -3.848], [-4.618, -3.265, -3.848], [0.0, 0.0, -3.848], [-1.539, -3.265, -3.848], [-4.618, -2.177, -2.309], [-6.157, -5.442, -2.309], [-1.539, -2.177, -2.309], [-3.079, -5.442, -2.309], [-4.618, -6.531, -2.309], [-3.079, -1.088, -2.309], [-7.696, -6.531, -2.309], [-6.157, -1.088, -2.309], [-3.079, 0.0, -0.77], [-4.618, -3.265, -0.77], [0.0, 0.0, -0.77], [-1.539, -3.265, -0.77], [-3.079, -4.354, -0.77], [-4.618, -7.619, -0.77], [-6.157, -4.354, -0.77], [-7.696, -7.619, -0.77], [-4.618, -6.531, 0.77], [-3.079, -1.088, 0.77], [-7.696, -6.531, 0.77], [-6.157, -1.088, 0.77], [-1.539, -2.177, 0.77], [-3.079, -5.442, 0.77], [-4.618, -2.177, 0.77], [-6.157, -5.442, 0.77], [-3.079, -4.354, 2.309], [-4.618, -7.619, 2.309], [-6.157, -4.354, 2.309], [-7.696, -7.619, 2.309], [0.0, 0.0, 2.309], [-1.539, -3.265, 2.309], [-3.079, 0.0, 2.309], [-4.618, -3.265, 2.309], [-1.539, -2.177, 3.848], [-3.079, -5.442, 3.848], [-4.618, -2.177, 3.848], [-6.157, -5.442, 3.848], [-7.696, -6.531, 3.848], [-6.157, -1.088, 3.848], [-4.618, -6.531, 3.848], [-3.079, -1.088, 3.848], [0.001, -0.002, 5.391], [-1.539, -3.265, 5.384], [-3.082, 0.001, 5.388], [-4.619, -3.264, 5.398], [-6.157, -4.354, 5.385], [-7.699, -7.618, 5.389], [-3.08, -4.354, 5.392], [-4.618, -7.622, 5.389], [-1.542, -2.176, 6.921], [-6.156, -5.446, 6.917], [-7.698, -6.531, 6.932], [-4.619, -6.536, 6.931], [-3.079, -1.09, 6.927], [-3.083, -5.443, 6.936], [-6.158, -1.09, 6.939], [-4.618, -2.178, 6.95], [-6.164, -4.347, 8.442], [-1.538, -3.262, 8.451], [-7.695, -7.623, 8.473], [-6.163, -8.716, 8.467], [-4.617, -7.628, 8.479], [-9.23, -8.709, 8.478], [-3.075, -4.35, 8.478], [-4.625, -3.267, 8.511], [-6.164, -5.439, 9.957], [-3.087, -1.145, 9.99], [-4.626, -6.492, 10.0], [-1.533, -2.191, 10.0], [-7.69, -6.539, 10.021], [-3.066, -5.448, 10.024], [-6.16, -1.087, 10.043], [-4.626, -2.214, 10.101], [-3.084, -0.03, 11.481], [-4.705, -7.575, 11.508], [-1.504, -3.258, 11.494], [-6.179, -4.364, 11.509], [-7.674, -7.64, 11.544], [-3.148, -8.61, 11.533], [-2.994, -4.338, 11.561], [-4.6, -3.33, 11.68], [-6.162, -6.442, 12.6], [-1.432, -1.971, 13.353], [-4.556, -2.172, 13.591], [-7.801, -8.137, 13.806], [-4.541, -4.913, 13.845], [-7.795, -5.162, 13.824], [-4.644, -7.845, 13.946], [-2.754, -3.246, 15.003], [-6.394, -3.388, 15.072], [-2.944, -0.729, 15.286], [-6.245, -6.637, 15.364], [-3.138, -6.654, 15.418], [-6.359, -0.75, 15.418], [-4.609, -2.285, 16.61], [-7.802, -4.981, 16.729], [-4.734, -5.142, 16.847], [-7.751, -8.042, 16.85], [-4.7, -8.031, 17.031], [-1.599, -2.181, 16.969], [-3.224, -3.664, 18.445], [-6.024, -0.961, 18.264], [-6.419, -6.446, 18.321], [-3.337, -0.85, 18.428], [-3.045, -6.389, 18.274], [-6.139, -3.67, 18.366], [-4.706, -2.313, 19.953], [-4.788, -8.015, 19.925], [-7.761, -5.064, 19.921], [-4.715, -5.201, 19.981], [-1.573, -2.162, 19.935], [-7.913, -7.98, 19.901], [-6.325, -3.737, 21.588], [-3.322, -0.742, 21.296], [-3.031, -6.425, 21.608], [-6.069, -0.894, 21.535], [-6.464, -6.497, 21.593], [-3.033, -3.73, 21.45], [-1.599, -2.252, 23.021], [-7.833, -8.055, 23.04], [-4.754, -5.147, 22.999], [-7.848, -5.122, 23.359], [-4.548, -2.238, 23.027], [-4.704, -8.11, 22.84]]}, "structure_relaxed_in_r2scan": {"lattice_angstrom": [[-6.157, 0.0, 0.0], [-3.079, -8.707, 0.0], [-3.335, -1.779, 40.422]], "species": ["Ni", "Ni", "Ni", "Ni", "Ni", "Ni", "Zr", "Ga", "Ga", "Ga", "Zr", "Zr", "Ni", "Ni", "Ni", "Ni", "Ni", "Ni", "Si", "Ni", "Si", "Si", "Si", "Si", "C", "Si", "C", "Si", "C", "Si", "C", "Si", "C", "C", "Si", "C", "Si", "Si", "C", "C", "C", "Si", "C", "Si", "Si", "Si", "C", "Si", "C", "Si", "C", "Si", "C", "Si", "C", "Si", "C", "Si", "C", "Si", "C", "Si", "C", "Si", "C", "Si", "C", "Si", "C", "Si", "C", "Si", "C", "Si", "C", "Si", "C", "Si", "C", "Si", "C", "Si", "C", "Si", "C", "Si", "C", "Si", "C", "Si", "C", "Si", "C", "Si", "C", "Si", "C", "Si", "C", "Si", "C", "Si", "C", "Si", "C", "Si", "C", "Si", "C", "Si", "C", "Si", "C", "Si", "Si", "C", "C", "C", "Si", "Si", "C", "C", "Si", "C", "Si", "Si", "C", "C", "C", "Si", "Si", "Si", "C", "C", "Si", "Si", "C", "C", "Si", "C", "Si", "Si", "C", "Ni", "Zr", "Ga", "Zr", "Zr", "Ga", "Ga", "Ni", "Ni", "Ni", "Ni", "Ni", "Ni", "Zr", "Zr", "Ga", "Ga", "Zr", "Ga", "Ni", "Ni", "Ni", "Ni", "Ni", "Ni", "Ga", "Ga", "Ga", "Zr", "Zr", "Zr", "Ni", "Ni", "Ni", "Ni", "Ni", "Ni", "Ga", "Ga", "Ga", "Zr", "Zr", "Zr"], "cartesian_positions_angstrom": [[-2.829, -5.013, -16.066], [-2.882, -1.605, -16.034], [-6.497, -4.594, -15.591], [-6.173, -7.659, -15.864], [-6.418, -1.939, -15.621], [-2.901, -7.707, -15.845], [-4.586, -6.053, -14.472], [-5.105, -3.389, -13.967], [-1.54, -0.311, -14.381], [-7.735, -6.236, -14.304], [-4.536, -0.56, -14.284], [-2.079, -3.268, -14.223], [-6.076, -7.509, -13.043], [-3.234, -7.626, -12.966], [-6.351, -1.718, -12.718], [-2.507, -1.099, -12.158], [-6.39, -5.002, -12.288], [-2.986, -5.019, -12.198], [-4.34, -2.402, -11.698], [-4.681, -0.207, -11.631], [-1.594, -3.109, -11.623], [-7.736, -6.634, -11.632], [-4.676, -6.424, -11.56], [-6.127, -8.703, -10.045], [-4.633, -7.567, -10.021], [-3.115, -8.665, -10.03], [-4.584, -3.276, -10.008], [-6.114, -4.383, -10.03], [-7.69, -7.588, -9.986], [-3.096, -4.424, -9.97], [-1.534, -3.384, -9.822], [-4.614, -2.157, -8.508], [-6.17, -1.076, -8.505], [-3.072, -1.076, -8.49], [-7.688, -6.538, -8.448], [-6.139, -5.471, -8.466], [-4.621, -6.552, -8.433], [-1.543, -2.173, -8.451], [-3.086, -5.491, -8.432], [-4.618, -3.253, -6.951], [-7.694, -7.628, -6.922], [-6.157, -8.714, -6.929], [-4.62, -7.636, -6.911], [-3.08, -8.71, -6.935], [-6.155, -4.348, -6.94], [-3.079, -4.35, -6.929], [-1.538, -3.261, -6.914], [-7.696, -6.53, -5.387], [-6.156, -1.091, -5.393], [-4.618, -6.532, -5.385], [-3.08, -1.094, -5.389], [-4.619, -2.18, -5.395], [-6.156, -5.44, -5.393], [-1.539, -2.18, -5.383], [-3.08, -5.441, -5.388], [-6.157, -4.354, -3.848], [-7.696, -7.619, -3.848], [-3.079, -4.354, -3.848], [-4.618, -7.619, -3.848], [-3.079, 0.0, -3.848], [-4.618, -3.265, -3.848], [0.0, 0.0, -3.848], [-1.539, -3.265, -3.848], [-4.618, -2.177, -2.309], [-6.157, -5.442, -2.309], [-1.539, -2.177, -2.309], [-3.079, -5.442, -2.309], [-4.618, -6.531, -2.309], [-3.079, -1.088, -2.309], [-7.696, -6.531, -2.309], [-6.157, -1.088, -2.309], [-3.079, 0.0, -0.77], [-4.618, -3.265, -0.77], [0.0, 0.0, -0.77], [-1.539, -3.265, -0.77], [-3.079, -4.354, -0.77], [-4.618, -7.619, -0.77], [-6.157, -4.354, -0.77], [-7.696, -7.619, -0.77], [-4.618, -6.531, 0.77], [-3.079, -1.088, 0.77], [-7.696, -6.531, 0.77], [-6.157, -1.088, 0.77], [-1.539, -2.177, 0.77], [-3.079, -5.442, 0.77], [-4.618, -2.177, 0.77], [-6.157, -5.442, 0.77], [-3.079, -4.354, 2.309], [-4.618, -7.619, 2.309], [-6.157, -4.354, 2.309], [-7.696, -7.619, 2.309], [0.0, 0.0, 2.309], [-1.539, -3.265, 2.309], [-3.079, 0.0, 2.309], [-4.618, -3.265, 2.309], [-1.539, -2.177, 3.848], [-3.079, -5.442, 3.848], [-4.618, -2.177, 3.848], [-6.157, -5.442, 3.848], [-7.696, -6.531, 3.848], [-6.157, -1.088, 3.848], [-4.618, -6.531, 3.848], [-3.079, -1.088, 3.848], [0.002, -0.002, 5.391], [-1.539, -3.265, 5.383], [-3.08, 0.002, 5.388], [-4.617, -3.263, 5.4], [-6.156, -4.354, 5.384], [-7.698, -7.617, 5.389], [-3.079, -4.355, 5.393], [-4.616, -7.622, 5.388], [-1.541, -2.175, 6.919], [-6.154, -5.444, 6.913], [-7.694, -6.531, 6.931], [-4.617, -6.536, 6.929], [-3.078, -1.086, 6.928], [-3.08, -5.443, 6.94], [-6.156, -1.09, 6.936], [-4.615, -2.176, 6.949], [-6.163, -4.343, 8.435], [-1.538, -3.258, 8.443], [-7.694, -7.619, 8.474], [-6.16, -8.712, 8.472], [-4.613, -7.624, 8.478], [-9.226, -8.707, 8.476], [-3.073, -4.351, 8.483], [-4.621, -3.264, 8.509], [-6.164, -5.431, 9.938], [-3.083, -1.143, 10.0], [-4.631, -6.491, 9.998], [-1.524, -2.184, 9.986], [-7.688, -6.535, 10.023], [-3.068, -5.446, 10.033], [-6.154, -1.082, 10.038], [-4.622, -2.209, 10.097], [-3.083, -0.018, 11.491], [-4.716, -7.56, 11.512], [-1.493, -3.249, 11.479], [-6.178, -4.39, 11.517], [-7.668, -7.63, 11.554], [-3.146, -8.603, 11.539], [-2.975, -4.336, 11.573], [-4.598, -3.325, 11.705], [-6.153, -6.404, 12.682], [-1.254, -1.966, 13.286], [-4.46, -2.148, 13.538], [-7.825, -8.128, 13.802], [-4.517, -4.886, 13.804], [-7.792, -5.122, 13.841], [-4.635, -7.76, 13.948], [-2.656, -3.164, 14.971], [-6.318, -3.413, 15.201], [-2.861, -0.742, 15.097], [-6.35, -6.57, 15.368], [-3.073, -6.599, 15.41], [-6.358, -0.778, 15.407], [-4.521, -2.179, 16.606], [-7.838, -4.932, 16.784], [-4.727, -5.042, 16.747], [-7.764, -7.98, 16.861], [-4.729, -8.006, 16.899], [-1.577, -2.147, 17.018], [-3.299, -3.624, 18.464], [-6.05, -0.826, 18.307], [-6.231, -6.364, 18.249], [-3.225, -0.805, 18.452], [-3.247, -6.391, 18.332], [-6.054, -3.552, 18.271], [-4.696, -2.204, 19.959], [-4.678, -7.952, 19.866], [-7.775, -5.021, 19.793], [-4.816, -5.073, 20.044], [-1.552, -2.193, 19.951], [-7.739, -7.877, 19.847], [-6.527, -3.799, 21.704], [-3.198, -0.694, 21.337], [-3.024, -6.413, 21.461], [-6.13, -0.589, 21.316], [-6.494, -6.387, 21.644], [-3.028, -3.752, 21.471], [-1.747, -2.171, 23.029], [-7.849, -8.006, 23.015], [-4.801, -5.065, 23.033], [-7.944, -5.108, 23.444], [-4.71, -2.172, 22.902], [-4.665, -7.966, 22.879]]}}, {"contact_face": "(110)", "contact_strains_percent": [1.6, 1.6], "area_angstrom2": 53.6, "formula": "C48Ga14Ni28Si48Zr14", "electron_barrier_eV": 0.31, "hole_barrier_eV": 1.92, "interface_energy_J_per_m2": 1.81, "k_mesh": [4, 4, 1], "largest_force_eV_per_angstrom": 0.096, "relaxation_settled": true, "thickest_mixed_layer_angstrom": 0.0, "contact_atoms": 56, "contact_atoms_over_3.6_angstrom_from_the_semiconductors": 40, "structure_from_the_learned_potential": {"lattice_angstrom": [[6.157, 4.354, 0.0], [-6.157, 4.354, 0.0], [1.535, 2.167, 33.202]], "species": ["Zr", "Zr", "Ga", "Ga", "Ni", "Ni", "Ni", "Ni", "Ga", "Ga", "Ni", "Ni", "Ni", "Ni", "Zr", "Zr", "C", "C", "C", "C", "Si", "Si", "Si", "Si", "C", "C", "Si", "Si", "Si", "Si", "C", "C", "Si", "C", "Si", "C", "Si", "C", "Si", "C", "Si", "C", "Si", "C", "Si", "C", "Si", "C", "Si", "C", "Si", "C", "Si", "C", "Si", "C", "Si", "C", "Si", "C", "Si", "C", "Si", "C", "Si", "C", "Si", "C", "Si", "C", "Si", "C", "Si", "C", "Si", "C", "Si", "C", "Si", "C", "Si", "C", "Si", "C", "Si", "C", "Si", "C", "Si", "C", "Si", "C", "Si", "C", "Si", "C", "C", "C", "Si", "Si", "Si", "Si", "C", "C", "Si", "Si", "Si", "Si", "C", "C", "C", "C", "Zr", "Zr", "Ni", "Ni", "Ni", "Ni", "Ga", "Ga", "Ni", "Ni", "Ni", "Ni", "Ga", "Ga", "Zr", "Zr", "Ni", "Ni", "Ga", "Ga", "Zr", "Zr", "Ni", "Ni", "Ni", "Ni", "Ga", "Ga", "Zr", "Zr", "Ni", "Ni", "Ni", "Ni", "Ga", "Ga", "Zr", "Zr", "Ni", "Ni"], "cartesian_positions_angstrom": [[-1.534, 6.698, -12.526], [-1.534, 2.344, -12.526], [1.547, 6.697, -12.28], [1.547, 2.343, -12.28], [0.161, 0.247, -12.293], [0.161, 4.601, -12.293], [-3.227, 4.596, -12.287], [2.93, 4.596, -12.287], [4.626, 4.506, -10.541], [-1.531, 4.506, -10.541], [-2.909, 6.589, -10.252], [-2.909, 2.235, -10.252], [-0.16, 2.231, -10.247], [-0.16, 6.584, -10.247], [-4.614, 4.392, -10.095], [1.543, 4.392, -10.095], [-3.116, 3.286, -8.465], [3.041, 3.286, -8.465], [0.035, 7.64, -8.464], [0.034, 3.287, -8.464], [-1.539, 2.242, -8.407], [-1.539, 6.596, -8.407], [1.538, 6.541, -8.37], [1.538, 2.188, -8.37], [-1.539, 1.086, -6.939], [-1.539, 5.439, -6.94], [3.088, 4.352, -6.948], [-3.069, 4.352, -6.948], [-0.009, 4.352, -6.948], [-0.009, -0.001, -6.947], [1.539, 5.404, -6.9], [-4.617, 5.404, -6.9], [1.54, 6.536, -5.374], [-0.004, 3.265, -5.4], [-1.539, 6.529, -5.38], [-3.075, 3.266, -5.4], [-1.539, 2.176, -5.38], [3.083, 3.265, -5.4], [1.54, 2.183, -5.374], [-0.004, 7.618, -5.4], [-3.079, 4.354, -3.848], [1.539, 5.442, -3.848], [0.0, 0.0, -3.848], [-1.539, 5.442, -3.848], [0.0, 4.354, -3.848], [-1.539, 1.088, -3.848], [3.079, 4.354, -3.848], [1.539, 1.088, -3.848], [-1.539, 6.531, -2.309], [-3.079, 3.265, -2.309], [1.539, 2.177, -2.309], [0.0, 7.619, -2.309], [1.539, 6.531, -2.309], [0.0, 3.265, -2.309], [-1.539, 2.177, -2.309], [3.079, 3.265, -2.309], [-6.157, 4.354, -0.77], [-1.539, 5.442, -0.77], [3.079, 4.354, -0.77], [1.539, 1.088, -0.77], [-3.079, 4.354, -0.77], [1.539, 5.442, -0.77], [0.0, 4.354, -0.77], [-1.539, 1.088, -0.77], [1.539, 2.177, 0.77], [0.0, 7.619, 0.77], [-1.539, 2.177, 0.77], [3.079, 3.265, 0.77], [-1.539, 6.531, 0.77], [-3.079, 3.265, 0.77], [1.539, 6.531, 0.77], [0.0, 3.265, 0.77], [3.079, 4.354, 2.309], [1.539, 1.088, 2.309], [0.0, 4.354, 2.309], [-1.539, 1.088, 2.309], [-6.157, 4.354, 2.309], [-1.539, 5.442, 2.309], [-3.079, 4.354, 2.309], [1.539, 5.442, 2.309], [-1.539, 2.177, 3.848], [3.079, 3.265, 3.848], [1.539, 6.531, 3.848], [0.0, 3.265, 3.848], [1.539, 2.177, 3.848], [0.0, 7.619, 3.848], [-1.539, 6.531, 3.848], [-3.079, 3.265, 3.848], [-0.0, 4.352, 5.381], [-1.536, 1.087, 5.399], [-3.078, 4.359, 5.374], [1.535, 5.441, 5.4], [3.079, 4.358, 5.374], [-4.622, 5.441, 5.4], [-0.0, -0.002, 5.38], [-1.536, 5.441, 5.399], [-3.079, 3.226, 6.9], [3.078, 3.226, 6.9], [1.53, 6.527, 6.949], [-1.531, 6.526, 6.949], [-1.531, 2.172, 6.949], [1.53, 2.173, 6.949], [-0.001, 7.614, 6.938], [-0.001, 3.26, 6.938], [-3.081, 4.359, 8.373], [3.076, 4.359, 8.373], [-0.001, 4.415, 8.405], [-0.001, 0.062, 8.405], [1.573, 5.46, 8.463], [1.572, 1.106, 8.463], [-1.577, 5.459, 8.465], [-1.577, 1.105, 8.465], [-3.073, 2.209, 10.099], [3.084, 2.209, 10.099], [-4.776, 4.403, 10.243], [1.381, 4.403, 10.243], [-1.369, 4.406, 10.248], [4.788, 4.406, 10.248], [0.008, 6.675, 10.543], [0.008, 2.321, 10.543], [1.701, 6.766, 12.295], [1.701, 2.412, 12.295], [-1.687, 6.759, 12.293], [-1.687, 2.405, 12.293], [3.086, 4.509, 12.28], [-3.071, 4.509, 12.28], [0.006, 0.154, 12.524], [0.005, 4.508, 12.524], [4.492, 4.23, 14.514], [-1.665, 4.23, 14.514], [0.006, 6.627, 14.471], [0.006, 2.273, 14.471], [3.083, 2.112, 14.522], [-3.074, 2.112, 14.522], [1.675, 4.227, 14.517], [-4.482, 4.227, 14.517], [1.434, 6.733, 16.602], [1.434, 2.379, 16.602], [3.085, 4.375, 16.602], [-3.072, 4.375, 16.602], [0.005, 4.512, 16.598], [0.005, 0.158, 16.599], [-1.421, 6.733, 16.605], [-1.421, 2.38, 16.604], [4.496, 4.238, 18.683], [-1.66, 4.238, 18.683], [0.006, 6.628, 18.732], [0.006, 2.275, 18.732], [3.084, 2.118, 18.685], [-3.073, 2.118, 18.684], [1.672, 4.235, 18.688], [-4.485, 4.235, 18.687]]}, "structure_relaxed_in_r2scan": {"lattice_angstrom": [[6.157, 4.354, 0.0], [-6.157, 4.354, 0.0], [1.532, 2.204, 33.187]], "species": ["Zr", "Zr", "Ga", "Ga", "Ni", "Ni", "Ni", "Ni", "Ga", "Ga", "Ni", "Ni", "Ni", "Ni", "Zr", "Zr", "C", "C", "C", "C", "Si", "Si", "Si", "Si", "C", "C", "Si", "Si", "Si", "Si", "C", "C", "Si", "C", "Si", "C", "Si", "C", "Si", "C", "Si", "C", "Si", "C", "Si", "C", "Si", "C", "Si", "C", "Si", "C", "Si", "C", "Si", "C", "Si", "C", "Si", "C", "Si", "C", "Si", "C", "Si", "C", "Si", "C", "Si", "C", "Si", "C", "Si", "C", "Si", "C", "Si", "C", "Si", "C", "Si", "C", "Si", "C", "Si", "C", "Si", "C", "Si", "C", "Si", "C", "Si", "C", "Si", "C", "C", "C", "Si", "Si", "Si", "Si", "C", "C", "Si", "Si", "Si", "Si", "C", "C", "C", "C", "Zr", "Zr", "Ni", "Ni", "Ni", "Ni", "Ga", "Ga", "Ni", "Ni", "Ni", "Ni", "Ga", "Ga", "Zr", "Zr", "Ni", "Ni", "Ga", "Ga", "Zr", "Zr", "Ni", "Ni", "Ni", "Ni", "Ga", "Ga", "Zr", "Zr", "Ni", "Ni", "Ni", "Ni", "Ga", "Ga", "Zr", "Zr", "Ni", "Ni"], "cartesian_positions_angstrom": [[-1.536, 6.44, -12.462], [-1.536, 2.086, -12.462], [1.543, 6.402, -12.328], [1.543, 2.048, -12.327], [0.097, -0.18, -12.351], [0.097, 4.174, -12.351], [-3.168, 4.177, -12.347], [2.989, 4.177, -12.347], [4.624, 4.401, -10.523], [-1.533, 4.401, -10.522], [-2.94, 6.555, -10.211], [-2.94, 2.201, -10.211], [-0.131, 2.203, -10.21], [-0.131, 6.556, -10.21], [-4.614, 4.318, -10.174], [1.543, 4.318, -10.174], [-3.116, 3.286, -8.453], [3.041, 3.286, -8.453], [0.039, 7.64, -8.452], [0.039, 3.287, -8.452], [-1.538, 2.242, -8.396], [-1.538, 6.596, -8.396], [1.54, 6.523, -8.393], [1.54, 2.169, -8.393], [-1.539, 1.079, -6.933], [-1.536, 5.434, -6.932], [3.083, 4.351, -6.946], [-3.072, 4.353, -6.948], [-0.002, 4.351, -6.947], [-0.003, -0.001, -6.947], [1.54, 5.406, -6.892], [-4.616, 5.405, -6.893], [1.541, 6.539, -5.38], [-0.004, 3.267, -5.39], [-1.539, 6.532, -5.386], [-3.075, 3.268, -5.391], [-1.54, 2.177, -5.387], [3.08, 3.266, -5.39], [1.538, 2.185, -5.381], [-0.001, 7.621, -5.391], [-3.079, 4.354, -3.848], [1.539, 5.442, -3.848], [0.0, 0.0, -3.848], [-1.539, 5.442, -3.848], [0.0, 4.354, -3.848], [-1.539, 1.088, -3.848], [3.079, 4.354, -3.848], [1.539, 1.088, -3.848], [-1.539, 6.531, -2.309], [-3.079, 3.265, -2.309], [1.539, 2.177, -2.309], [0.0, 7.619, -2.309], [1.539, 6.531, -2.309], [0.0, 3.265, -2.309], [-1.539, 2.177, -2.309], [3.079, 3.265, -2.309], [-6.157, 4.354, -0.77], [-1.539, 5.442, -0.77], [3.079, 4.354, -0.77], [1.539, 1.088, -0.77], [-3.079, 4.354, -0.77], [1.539, 5.442, -0.77], [0.0, 4.354, -0.77], [-1.539, 1.088, -0.77], [1.539, 2.177, 0.77], [0.0, 7.619, 0.77], [-1.539, 2.177, 0.77], [3.079, 3.265, 0.77], [-1.539, 6.531, 0.77], [-3.079, 3.265, 0.77], [1.539, 6.531, 0.77], [0.0, 3.265, 0.77], [3.079, 4.354, 2.309], [1.539, 1.088, 2.309], [0.0, 4.354, 2.309], [-1.539, 1.088, 2.309], [-6.157, 4.354, 2.309], [-1.539, 5.442, 2.309], [-3.079, 4.354, 2.309], [1.539, 5.442, 2.309], [-1.539, 2.177, 3.848], [3.079, 3.265, 3.848], [1.539, 6.531, 3.848], [0.0, 3.265, 3.848], [1.539, 2.177, 3.848], [0.0, 7.619, 3.848], [-1.539, 6.531, 3.848], [-3.079, 3.265, 3.848], [0.0, 4.354, 5.386], [-1.537, 1.09, 5.392], [-3.077, 4.364, 5.379], [1.535, 5.445, 5.392], [3.077, 4.363, 5.379], [-4.62, 5.445, 5.392], [0.0, 0.002, 5.385], [-1.535, 5.446, 5.393], [-3.078, 3.233, 6.894], [3.08, 3.233, 6.894], [1.536, 6.532, 6.947], [-1.534, 6.533, 6.947], [-1.535, 2.178, 6.946], [1.536, 2.179, 6.947], [0.001, 7.615, 6.933], [-0.0, 3.26, 6.935], [-3.078, 4.35, 8.394], [3.079, 4.35, 8.394], [0.0, 4.422, 8.398], [0.0, 0.068, 8.397], [1.578, 5.466, 8.452], [1.578, 1.113, 8.452], [-1.577, 5.466, 8.452], [-1.577, 1.113, 8.452], [-3.078, 2.145, 10.173], [3.08, 2.145, 10.173], [-4.752, 4.383, 10.212], [1.405, 4.383, 10.212], [-1.404, 4.382, 10.212], [4.753, 4.382, 10.211], [-0.0, 6.584, 10.522], [-0.0, 2.23, 10.522], [1.633, 6.359, 12.345], [1.633, 2.005, 12.345], [-1.632, 6.36, 12.348], [-1.632, 2.006, 12.348], [3.079, 4.237, 12.331], [-3.078, 4.237, 12.331], [0.001, -0.081, 12.462], [0.001, 4.273, 12.462], [4.531, 4.207, 14.495], [-1.626, 4.207, 14.495], [-0.0, 6.464, 14.459], [-0.0, 2.11, 14.459], [3.078, 2.057, 14.544], [-3.079, 2.057, 14.544], [1.626, 4.209, 14.496], [-4.531, 4.209, 14.497], [1.409, 6.706, 16.591], [1.409, 2.352, 16.591], [3.078, 4.302, 16.593], [-3.08, 4.302, 16.593], [-0.0, 4.455, 16.598], [-0.001, 0.101, 16.598], [-1.411, 6.706, 16.593], [-1.411, 2.353, 16.593], [4.524, 4.2, 18.695], [-1.633, 4.2, 18.694], [-0.002, 6.471, 18.727], [-0.002, 2.117, 18.727], [3.077, 2.054, 18.641], [-3.08, 2.054, 18.641], [1.631, 4.2, 18.698], [-4.526, 4.2, 18.698]]}}], "notes_on_the_results": {"notes": ["the search could add or remove atoms at the chemical potentials given, as if from a reservoir, and the interface energy includes what that gained; had the two crystals been their only source, with pure elements left over, the same cells would give 1.93 J/m², or less if those elements reacted in turn"]}, "run_times": ["structure search with the learned potential PET-MAD, 2 runs (152 to 186 atoms): 617 to 713 s each on 16 vCPUs (AMD EPYC).", "r²SCAN relaxation in our DFT code, 2 runs (152 to 186 atoms): 350 to 365 s each on 16 vCPUs (Intel Xeon).", "r²SCAN single point in our DFT code (186 atoms): 2,171 s on 16 vCPUs (AMD EPYC).", "r²SCAN single point in our DFT code (152 atoms): 266 s on 16 vCPUs (Intel Xeon)."]}